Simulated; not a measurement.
{"formula": "GaP", "space_group": "P6_3mc", "property": "point defect", "of": {"defect": "P vacancy"}, "method": {"name": "r²SCAN supercell at one k-point, searched from several starting structures in PBEsol, corrected for its size, and set against HSE06's band edges", "program": "VASP 6.6.1, with our DFT code for the band edges and the permittivity, and pydefect 0.10.1 for the correction", "known_error": "Seven anion vacancies' levels were 0.6 eV from measured ones on average; formation energies were 0.5 eV off for Schottky and Frenkel pairs, nearly all in halides, and a like calculation of neutral oxygen vacancies was 0.8 eV off."}, "notes": ["Charges from +3 to −3 were calculated, in a supercell of 48 atoms whose images lie 10.0 Å apart. There, at one mean-value k-point, away from Γ, VASP relaxed 20 defect structures with PBEsol, and then, with r²SCAN, the best at each charge that the defect held. A relaxation stops, often at its first step in the second functional, once it is predicted to gain under 4 meV more in the first or 8 meV in the second, and that gain is counted. One that runs out of steps may have up to 50 meV left. The size correction (after Kumagai and Oba) uses a static permittivity of 10.9 to 11.6 by axis.", "The remaining notes are on the crystal's structure and ground state.", "The gap in r²SCAN is typically 20 to 30% too narrow, by our tests."], "caution": "Some of these results are doubtful; see the notes after them.", "values": {"host_band_gap_eV": 2.17, "stable_charges": [1, -1, -3], "further_charges_may_be_stable": true, "transition_levels": [{"charges": "+1/-1", "above_valence_band_eV": 1.03, "below_conduction_band_eV": 1.13}, {"charges": "-1/-3", "above_valence_band_eV": 1.54, "below_conduction_band_eV": 0.62}], "formation_energy_with_fermi_level_at_valence_band_top_eV": {"+3": 1.93, "+2": 1.95, "+1": 1.87, "0": 2.94, "-1": 3.94, "-2": 5.67, "-3": 7.02}, "formation_energy_with_fermi_level_in_mid_gap_eV": 2.85, "growth_for_these_energies": {"favours_the_defect": "most", "chemical_potentials_from_elements_at_0_K_eV": {"P": -1.03}, "in_equilibrium_with": ["elemental Ga"]}, "opposite_growth": {"chemical_potentials_from_elements_at_0_K_eV": {"P": 0.0}, "in_equilibrium_with": ["elemental P"], "adds_to_formation_energy_eV": 1.03}, "capture_of_a_carrier": {"charge_before": 1, "captures": "electron", "zero_phonon_line_eV": 1.1, "relaxation_energy_eV": 0.33, "mean_phonon_energy_meV": 19, "huang_rhys_factor": 17.8, "classical_barrier_to_nonradiative_capture_eV": 0.44, "emission_peak_if_radiative_eV": 0.76, "emission_width_at_300_K_eV": 0.32}}, "structure": {"cell": {"a": 3.844, "c": 6.334}, "sites": [["Ga", "2b", "1/3", "2/3", 0], ["P", "2b", "1/3", "2/3", 0.3739]], "relaxed_in": "r²SCAN", "starting_structure": "a calculated one from the Open Quantum Materials Database"}, "ground_state": {"method": "r²SCAN", "program": "our DFT code", "energy_above_hull_meV_per_atom": 10, "magnetic_order": "none"}, "notes_on_the_results": {"notes": ["Aligned by the mean electrostatic potential, HSE06's valence-band top lies 0.24 eV below r²SCAN's, and its conduction-band bottom 0.19 eV above r²SCAN's, whose gap is 1.73 eV with the supercell's settings. Unless it is said below, a deep level stays put while those edges move, so its depth changes by that edge's shift.", "The level (+1/−1) takes more than one electron at once, but there the charge 0 lies 0.03 eV higher, so near that a negative U isn't shown. The level (−1/−3) takes more than one electron at once (negative U), and there the charge −2 lies 0.19 eV higher.", "At a charge of +1, its 4 nearest Ga (at first 2.36 Å away) move by under 0.05 Å on average. At a charge of −1, its 4 nearest Ga (at first 2.36 Å away) move about 0.35 Å inwards. At a charge of −3, one Ga atom nearby moves 2.2 Å, into the empty site, and then has 3 Ga at 2.40 Å.", "At a charge of +3 it or the atoms near it can rearrange, but the best such structure that was found misses being stable by 0.06 eV where it comes nearest: its 4 nearest Ga (at first 2.36 Å away) move about 0.5 Å outwards.", "At a charge of +1 the defect can capture an electron from the conduction-band bottom, which frees 1.10 eV. The atoms then move, by 4.6 amu^½ Å in mass-weighted distance, and give 0.33 eV to phonons, so the emission peaks at 0.76 eV. Of that relaxation, 0.03 eV is the correction for the cell's size, mostly for the ions' polarisation beyond it. The motion and its forces are only those within the cell. By the forces that set off that motion, the phonons' mean energy is 19 meV, and so the Huang–Rhys factor is 18. That makes the band 0.19 eV wide at half its height in the cold, and 0.32 eV at 300 K. The two states' parabolas cross 0.44 eV up, which is the classical barrier to capture without light. Any error in HSE06's gap passes into these energies. This capture is at the level (+1/0), 1.07 eV above the valence-band top and 1.10 eV below the conduction-band bottom. That isn't among the levels above, since the state at a charge of 0 misses being stable by 0.03 eV where it comes nearest. In that state, with one unpaired electron and 49% of the atoms' spin on three Ga, its 4 nearest Ga (at first 2.36 Å away) move about 0.2 Å inwards. Stiff modes rule the phonons' mean energy, so the Huang–Rhys factor is a lower bound. In our tests in GaN, this method's emission peaks were 0.15 to 0.9 eV too low.", "The size correction reaches 1.9 eV, so the energy at a charge of −3 is less sure. At a charge of −3 it has in effect become Ga on P's site beside a vacancy of Ga. No barrier to that change was calculated, so a plain vacancy may persist, with other levels. Only the nearest neighbours are listed, so longer bonds may be left out.", "The remaining notes are on the crystal's structure and ground state.", "The crystal lies 10 meV per atom above another structure of this formula, a measured one (COD 9008846) in space group F-43m."]}, "run_times": {"this_property": ["Our DFT code, r²SCAN single point (4 atoms, 144 k-points): 5 s on 4 vCPUs (Intel Xeon Platinum 8375C).", "Our DFT code, HSE06 single point with band energies (4 atoms, 144 k-points, bands at 2 k-points): 13 s on 16 vCPUs (AMD EPYC).", "Our DFT code, r²SCAN single point with band energies (4 atoms, 320 k-points, bands at 4 k-points): 5 s on 4 vCPUs (AMD EPYC).", "Our DFT code, r²SCAN DFPT Γ-point phonons, permittivity and Born charges with their ground state (4 atoms, 245 k-points, 600-point k-mesh for the density and further k-points of its own for the field's response): 34 s on 4 vCPUs (AMD EPYC).", "pydefect, finite-size charge corrections, 24 runs: 2 to 3 s each on 4 vCPUs, summing to 56 s.", "Its runs, timed or not, include those on the perfect crystal, and any on an element, but not those behind its hull of competing phases."]}}